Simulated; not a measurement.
{"formula": "CaRh2GaSn", "space_group": "P4/nmm", "property": "orbital make-up of the electronic states", "method": {"name": "r²SCAN, with Löwdin's projections of the states", "program": "our DFT code", "known_error": "In our tests on 61 crystals, our DFT code and VASP agreed within 0.05 eV on a centre and 1 point on a share nine times in ten, but another choice of orbitals often changes a share by 10 to 60% of itself, and typically moves a centre by 0.1 eV, or by 0.3 for an early metal's d and 0.7 for a metal's p."}, "notes": ["Our DFT code projects the states on free atoms' orbitals, made orthogonal by Löwdin's method, and our own script averages over energy, so counts and shares are approximate.", "A shell's centre is the mean energy of the middle 80% of its filled states, over all its element's atoms, and its marks are the means around their 10% and 90% points. Its count includes its share of the bonds, so a formally empty shell has one too.", "Energies are from the Fermi level, and states are counted down to −12 eV, or −17 for Ga 4s, Ga 4p, Sn 5s and Sn 5p. A shell may have gaps between its marks, so its centre is a mean and needn't be a level. Weight in a distant band can pull a mark far out, and the centre too.", "Densities of states are of both spins, and are converged to about 5%, except beside narrow peaks and in dips. Those at the Fermi level are averaged over about 0.1 eV, so beside a steep edge they take in its tail.", "The rest of the states lies in shells that aren't named, such as most elements' outer s, or in no orbital, as between the atoms. Most metals' empty p shells aren't projected on, so their neighbours' counts and shares take in part of that weight.", "The empty d shell of Ca is projected on for the shares, and not for the counts.", "The d shell of Ca is wide enough to take in part of the neighbours' states, so its weight at the Fermi level can be too high.", "These states are calculated without spin–orbit coupling, which would split Sn 5p."], "structure": {"origin_choice": 2, "cell": {"a": 4.41, "c": 10.143}, "sites": [["Ca", "2c", 0.25, 0.25, 0.2522], ["Rh", "2a", 0.75, 0.25, 0], ["Rh", "2c", 0.25, 0.25, 0.6066], ["Ga", "2b", 0.75, 0.25, 0.5], ["Sn", "2c", 0.25, 0.25, 0.8618]], "relaxed_in": "r²SCAN", "starting_structure": "a calculated one from the Open Quantum Materials Database"}, "values": {"filled_shells": {"Rh 4d": {"electrons_per_atom": 8.6, "centre_eV": -2.55, "lower_mark_eV": -4.2, "upper_mark_eV": -1.4}, "Ga 4s": {"electrons_per_atom": 1.2, "centre_eV": -6.86, "lower_mark_eV": -8.7, "upper_mark_eV": -2.8}, "Ga 4p": {"electrons_per_atom": 2.1, "centre_eV": -3.36, "lower_mark_eV": -6.7, "upper_mark_eV": -0.6}, "Sn 5s": {"electrons_per_atom": 1.4, "centre_eV": -8.1, "lower_mark_eV": -9.0, "upper_mark_eV": -4.5}, "Sn 5p": {"electrons_per_atom": 2.9, "centre_eV": -3.2, "lower_mark_eV": -4.6, "upper_mark_eV": -0.9}}, "states_at_the_fermi_level_per_eV_per_atom": 0.47, "mean_states_per_eV_per_atom_in_ranges_from_the_fermi_level": {"−1.5 to 0 eV": 0.45, "−0.3 to 0 eV": 0.4, "0 to 0.3 eV": 0.49, "0 to 1.5 eV": 0.54}, "shares_at_the_fermi_level_percent": {"Rh 4d": 37, "Ga 4p": 21, "Ca 3d": 15, "Sn 5p": 15, "Ga 4s": 2, "Sn 5s": 2, "the rest": 8}, "states_at_the_fermi_level_per_eV_per_atom_of_its_element": {"Ca 3d": 0.35, "Rh 4d": 0.43, "Ga 4s": 0.054, "Ga 4p": 0.49, "Sn 5s": 0.053, "Sn 5p": 0.35}}, "ground_state": {"method": "r²SCAN", "program": "our DFT code", "energy_above_hull_meV_per_atom": 29, "magnetic_order": "none"}, "notes_on_the_results": {"notes": ["Within 1.5 eV of the Fermi level the density of states, per eV and atom and averaged over about 0.1 eV, is highest (1.16) at the lower end of that range. Within 1.5 eV of the Fermi level it is lowest (0.30) at −0.85 eV."]}, "run_times": {"this_property": ["Our DFT code, r²SCAN single point with density of states, 2 runs (10 atoms, 256 k-points, 1,575-point k-mesh for the density of states): 21 to 22 s each on 16 vCPUs (AMD EPYC).", "Of these, the runs added for the analysis of the shells (methods run: r²SCAN) used 5.6 vCPU-minutes.", "Of these, the runs added for the analysis of the Fermi level (methods run: r²SCAN) used 5.9 vCPU-minutes.", "A calculation may also rest on runs that weren't added for it."]}}